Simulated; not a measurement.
{"formula": "GaN", "space_group": "P6_3mc", "property": "the electronic and static permittivities, Born charges and optical vibrations at Γ", "method": {"name": "the dielectric response, starting from the crystal as relaxed in HSE06", "program": "our DFT code", "run_in": "HSE06", "as_run": ["Our DFT code calculated the response to a field and the vibrations at Γ by perturbation theory in HSE06, for the relaxed crystal."], "by_quantity": ["birefringence: HSE06, of the electrons alone, at long wavelengths; in size", "refractive index: HSE06, of the electrons alone, at long wavelengths"], "in_general": "Perturbation theory gives the electronic permittivity and, except in most magnets, the Born charges. Where it can't take the ground state's functional, another stands in. Harmonic vibrations give the ions' part. Against measurements, r²SCAN's electronic permittivity was typically 5% off (HSE06's 2%), at worst 31% high or 66% low, and the top frequency 3%. Across 120 crystals, r²SCAN's static permittivity was typically 4% off below 20, and 21% above. Our DFT code gives the electrons' response and force constants. A repeat uses VASP. Our own scripts take slopes where runs give only forces or Berry phases, impose symmetry and sum rules, find the modes, and apply Gonze and Lee's formulas."}, "notes": ["Our DFT code calculated the response to a field and the vibrations at Γ by perturbation theory in HSE06, for the relaxed crystal."], "structure": {"cell": {"a": 3.185, "c": 5.177}, "sites": [["Ga", "2b", "1/3", "2/3", 0], ["N", "2b", "1/3", "2/3", 0.3772]], "relaxed_in": "HSE06", "starting_structure": "a calculated one from the Materials Project"}, "values": {"electronic_permittivity": 5.13, "static_permittivity": 9.6, "refractive_index": 2.264, "birefringence": 0.031, "lowest_optical_vibration_at_Γ_in_cm⁻¹": 145, "highest_vibration_at_Γ_without_the_longitudinal_shift_in_cm⁻¹": 708, "highest_vibration_at_Γ_with_the_longitudinal_shift_in_cm⁻¹": 753}, "notes_on_the_results": {"notes": ["Electronic permittivity ε∞, with the ions held: 5.08 in the plane of a and b and 5.22 along c, with a mean of 5.13. Well below the gap and above the vibrations, the mean gives a refractive index of 2.264, and the birefringence is 0.031, with the higher index for a field along c.", "Born charges in e, as means over directions: Ga +2.69, N −2.69. For a shift and a field along c they are +2.77 and −2.77.", "Static permittivity, with the ions free and the cell held: 9.25 in the plane of a and b and 10.2 along c, with a mean of 9.58. Of the 4.46 that the ions add to the mean, 2.78 comes from the vibration at 558 cm⁻¹ (kinetic energy 83% N and 17% Ga) and 1.68 from that at 533 cm⁻¹ (83% N and 17% Ga). The polar vibrations' mean frequency, weighted by what each adds and taken over inverse squares, is 548 cm⁻¹.", "Optical vibrations at Γ, without the longitudinal shift, in cm⁻¹: 145 (×2), 338, 533*, 558* (×2), 569 (×2), 708. Those marked * are infrared-active. The lowest one's kinetic energy is 89% Ga and 11% N, and the highest one's 100% N. With the field that a long polar wave brings, the highest frequency in any direction is 753 cm⁻¹, and that vibration's kinetic energy is 83% N and 17% Ga."]}, "run_times": {"this_calculation": ["Our DFT code, HSE06 DFPT Γ-point phonons with their ground state (4 atoms, 486 k-points): 3.6 min on 16 vCPUs (Intel Xeon).", "Our DFT code, HSE06 single point (4 atoms, 144 k-points): 61 s on 16 vCPUs (Intel Xeon).", "Our DFT code, HSE06 DFPT permittivity and Born charges with their ground state (4 atoms, 144 k-points, 600-point k-mesh for the field's response in a reduced basis, 48-point k-mesh for the exact exchange in that response): 2.0 min on 16 vCPUs (Intel Xeon).", "Together these used 1.8 vCPU-hours."]}}